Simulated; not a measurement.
{"formula": "Hf3RuN", "space_group": "Cmcm", "property": "relaxed structure and formation energy", "method": {"name": "r²SCAN", "program": "dft", "known_error": "On compounds other than oxides and halides in our tests, it missed measured formation enthalpies by 0.06 eV per atom and volumes by 1.6% on average. Its competing phases and elements may have used any of our builds. Put on one zero, their energies agreed within 0.13 meV per atom in nine of ten, but about one magnetic run in fifty ended in another state."}, "notes": ["A learned potential took the relaxation's first steps, and DFT finished it. No distortion of lower symmetry was looked for, except any that an order of spins or orbitals brings, so the crystal may be unstable against one.", "The values with spin–orbit coupling rest on a further run, with no atom moved. All the others leave it out.", "The hull is built from a list of measured and predicted phases of these elements, in the same method. Most of those were relaxed by a learned potential and then loosely by DFT, which in a few left the potential's cell as it was.", "In our tests the cohesive energies of 22 transition metals missed by 0.4 eV per atom on average, and a compound carries its elements' errors in proportion.", "The states at the Fermi level are averaged over about 0.1 eV.", "A label such as Hf1 counts that element's sites, in the structure's order.", "The formation energy is relative to hcp Hf, hcp Ru and N₂ molecules.", "Our list of phases has no other structure of this formula, so none was compared."], "structure": {"cell": {"a": 3.25, "b": 11.496, "c": 8.665}, "sites": [["Hf", "4c", 0, 0.055, 0.25], ["Hf", "8f", 0, 0.3682, 0.0583], ["Ru", "4c", 0, 0.7432, 0.25], ["N", "4a", 0, 0, 0]], "relaxed_in": "r²SCAN", "before_relaxation": {"source": "a calculated one, made by putting other elements into a structure from the Materials Project or the Crystallography Open Database and relaxing it with the learned potential PET-OMat", "space_group": "Cmcm", "cell": {"a": 3.25, "b": 11.606, "c": 8.662}, "sites": [["Hf", "4c", 0, 0.0525, 0.25], ["Hf", "8f", 0, 0.3685, 0.0546], ["Ru", "4c", 0, 0.7433, 0.25], ["N", "4a", 0, 0, 0]]}}, "values": {"formation_energy_eV_per_atom": -1.1, "energy_above_hull_meV_per_atom": 62, "cohesive_energy_eV_per_atom": 7.13, "band_gap_eV": 0.0, "states_at_fermi_level_per_eV_per_atom": 0.81, "unenhanced_sommerfeld_coefficient_mJ_per_K2_per_mol_of_atoms": 1.91, "density_g_per_cm3": 13.35, "volume_Å3_per_atom": 16.18, "magnetic_order": "none", "formation_energy_with_spin_orbit_eV_per_atom": -1.103, "band_gap_with_spin_orbit_eV": 0.0, "states_at_fermi_level_with_spin_orbit_per_eV_per_atom": 0.81, "dimensions_of_bonding": 3, "is_polar": false, "nearest_neighbours_Å": {"Hf–N": 2.26, "Hf–Ru": 2.71}, "neighbours": {"Hf1": "2 N at 2.26 Å (147° apart), 2 Ru at 2.71 Å and 10 Hf (4 at 3.16 and 6 at 3.25 Å)", "Hf2": "2 N at 2.28 Å (91° apart), 3 Ru (2 at 2.73 and 1 at 2.96 Å) and 10 Hf at 3.16 to 3.32 Å", "Ru": "8 Hf (2 at 2.71, 4 at 2.73 and 2 at 2.96 Å)", "N": "6 Hf (2 at 2.26 and 4 at 2.28 Å) [NHf₆ octahedron]"}, "shortest_distances_of_other_pairs_Å": {"Ru–Ru": 3.25}, "lowest_mixture_of_other_formulas": [{"formula": "HfRu", "space_group": "Pm-3m", "share_of_atoms": 0.4, "formation_energy_eV_per_atom": -0.864, "structure_is_from": "the Materials Project"}, {"formula": "Hf3N2", "space_group": "R-3m", "share_of_atoms": 0.333, "formation_energy_eV_per_atom": -1.608, "structure_is_from": "the Materials Project"}, {"formula": "Hf3N", "space_group": "P6_322", "share_of_atoms": 0.267, "formation_energy_eV_per_atom": -1.051, "structure_is_from": "Alexandria"}], "energy_above_that_mixture_meV_per_atom": 62}, "notes_on_the_results": {"notes": ["No lower state came from starting with parallel or opposed spins."]}, "run_times": {"relaxation_and_ground_state": ["r²SCAN single point, 11 runs (10 atoms): from 10 s (81 k-points, spin-polarised) to 94 s (180 k-points, spin-polarised, light settings) on 4 vCPUs, summing to 6.2 min.", "r²SCAN relaxation, 2 runs (10 atoms, 5 steps): 49 s (600 k-points) and 2.2 min (288 k-points) on 4 vCPUs.", "r²SCAN single point with band energies (10 atoms, 288 k-points, bands at 238 k-points): 39 s on 4 vCPUs (Intel Xeon 6975P-C).", "r²SCAN single point with density of states (10 atoms, 108 k-points, 864-point k-mesh for the density of states): 19 s on 4 vCPUs (Intel Xeon 6975P-C).", "r²SCAN+SOC single point with density of states (10 atoms, 108 k-points, 864-point k-mesh for the density of states): 1.8 min on 4 vCPUs (Intel Xeon 6975P-C).", "Together these used 48 vCPU-minutes."]}}